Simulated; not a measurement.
{"formula": "NH4NaS", "space_group": "R-3m", "property": "orbital make-up of the electronic states", "method": {"name": "r²SCAN+rVV10, with Löwdin's projections of the states", "program": "our DFT code", "known_error": "In our tests on 61 crystals, our DFT code and VASP agreed within 0.05 eV on a centre and 1 point on a share nine times in ten, but another choice of orbitals often changes a share by 10 to 60% of itself, and typically moves a centre by 0.1 eV, or by 0.3 for an early metal's d and 0.7 for a metal's p."}, "notes": ["Our DFT code projects the states on free atoms' orbitals, made orthogonal by Löwdin's method, and our own script averages over energy, so counts and shares are approximate.", "A shell's centre is the mean energy of the middle 80% of its filled states, over all its element's atoms, and its marks are the means around their 10% and 90% points. Its count includes its share of the bonds, so a formally empty shell has one too.", "Energies are from the valence-band top, and states are counted down to −12 eV. A shell may have gaps between its marks, so its centre is a mean and needn't be a level. Weight in a distant band can pull a mark far out, and the centre too.", "The shares of the highest filled and the lowest empty state are means over any states that are degenerate with them. Those within 0.3 eV can differ, since a flatter band nearby can outweigh that state.", "The remaining notes are on the crystal's structure and ground state.", "The gap in r²SCAN+rVV10 is typically 20 to 30% too narrow, by our tests."], "caution": "Some of these results are doubtful; see the notes after them.", "structure": {"cell": {"a": 4.876, "c": 25.056}, "sites": [["Na", "6c", 0, 0, 0.127], ["N", "6c", 0, 0, 0.3709], ["H", "6c", 0, 0, 0.3293], ["H", "18h", 0.1157, 0.8843, 0.3867], ["S", "6c", 0, 0, 0.2375]], "relaxed_in": "r²SCAN+rVV10", "starting_structure": "a calculated one from the Alexandria database"}, "values": {"filled_shells": {"N 2p": {"electrons_per_atom": 4.2, "centre_eV": -7.94, "lower_mark_eV": -8.7, "upper_mark_eV": -5.2}, "H 1s": {"electrons_per_atom": 0.5, "centre_eV": -8.14, "lower_mark_eV": -10.2, "upper_mark_eV": -5.1}, "S 3p": {"electrons_per_atom": 5.2, "centre_eV": -0.45, "lower_mark_eV": -1.1, "upper_mark_eV": -0.1}}, "shares_within_0.3_eV_of_the_valence_band_top_percent": {"S 3p": 90, "N 2p": 7, "H 1s": 2, "the rest": 2}, "shares_within_0.3_eV_of_the_conduction_band_bottom_percent": {"H 1s": 14, "S 3p": 3, "the rest": 82}, "shares_of_the_highest_filled_state_percent": {"S 3p": 91, "N 2p": 6, "H 1s": 1, "the rest": 1}, "shares_of_the_lowest_empty_state_percent": {"H 1s": 15, "the rest": 85}}, "ground_state": {"method": "r²SCAN+rVV10", "program": "our DFT code", "energy_above_hull_meV_per_atom": 17, "magnetic_order": "none"}, "notes_on_the_results": {"notes": ["What a shell has below the lowest energy that is counted, as in the 2s bands of N, O and F, is left out, so its count can be short. That limit may run through a band here, so the marks and centres of H 1s may depend on it.", "The rest of the states lies in shells that aren't named, such as most elements' outer s, or in no orbital, as between the atoms. At the conduction-band bottom it is so large that the named shells are a poor description. Most metals' empty p shells aren't projected on, so their neighbours' counts and shares take in part of that weight."]}, "run_times": {"this_property": ["Our DFT code, r²SCAN+rVV10 single point with density of states (14 atoms, 6×6×6 k-mesh, 13×13×13 k-mesh for the density of states): 11 s on 16 vCPUs (Intel Xeon)."]}}